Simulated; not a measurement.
{"formula": "Ca2CdAs2", "space_group": "Cmc2_1", "property": "shifts of the vibrations at Γ with pressure", "method": {"name": "harmonic modes at Γ, from force constants by displacements in r²SCAN+rVV10, in cells with 2% less and more volume, with the shape and atoms relaxed", "program": "The DFT code, with our own scripts for the modes and their slopes", "known_error": "In our tests on 14 insulators without moments, half of 62 measured slopes, all under 10 cm⁻¹ per GPa, were met within 0.4, and nine in ten within 1.1."}, "notes": ["A Grüneisen parameter is −d ln ν/d ln V, and a slope is that times the frequency over the bulk modulus, both at zero pressure and 0 K.", "In our tests, two codes' Grüneisen parameters differed by up to 0.15 for lines above 170 cm⁻¹, and mostly by up to 0.4 for those from 90 to 150, and none under 90 was compared. For a line near 90 cm⁻¹ that pressure softens fast, they were −5.9 and −4.4.", "Polar modes are taken at their transverse frequencies.", "The remaining notes are on the crystal's structure and ground state.", "The gap in r²SCAN+rVV10 is typically 20 to 30% too narrow, by our tests."], "values": {"highest_mode_slope_cm-1_per_GPa": 8.7, "highest_mode_gruneisen_parameter": 1.58, "least_gruneisen_parameter_of_modes_from_50_cm-1": -0.3, "modes": [{"frequency_cm-1": 71, "symmetry": "A1", "allowed_in": "Raman and infrared", "gruneisen_parameter": 0.3, "slope_cm-1_per_GPa": 0.5, "kinetic_energy_and_motion": "Cd 63%, As 31%"}, {"frequency_cm-1": 78, "symmetry": "B2", "allowed_in": "Raman and infrared", "gruneisen_parameter": 0.7, "slope_cm-1_per_GPa": 1.1, "kinetic_energy_and_motion": "Cd 67%, As 27%"}, {"frequency_cm-1": 81, "symmetry": "A2", "allowed_in": "Raman", "gruneisen_parameter": 0.9, "slope_cm-1_per_GPa": 1.7, "kinetic_energy_and_motion": "Cd 62%, As 33%"}, {"frequency_cm-1": 95, "symmetry": "A1", "allowed_in": "Raman and infrared", "gruneisen_parameter": 0.7, "slope_cm-1_per_GPa": 1.4, "kinetic_energy_and_motion": "As 67%, Cd 20%"}, {"frequency_cm-1": 101, "symmetry": "B2", "allowed_in": "Raman and infrared", "gruneisen_parameter": -0.2, "slope_cm-1_per_GPa": -0.4, "kinetic_energy_and_motion": "As 66%, Cd 25%"}, {"frequency_cm-1": 103, "symmetry": "A1", "allowed_in": "Raman and infrared", "gruneisen_parameter": -0.3, "slope_cm-1_per_GPa": -0.6, "kinetic_energy_and_motion": "Ca 71%, Cd 20%"}, {"frequency_cm-1": 106, "symmetry": "B1", "allowed_in": "Raman and infrared", "gruneisen_parameter": 1.2, "slope_cm-1_per_GPa": 2.9, "kinetic_energy_and_motion": "As 64%, Cd 22%"}, {"frequency_cm-1": 117, "symmetry": "A2", "allowed_in": "Raman", "gruneisen_parameter": 1.9, "slope_cm-1_per_GPa": 5.1, "kinetic_energy_and_motion": "As 71%, Ca 22%"}, {"frequency_cm-1": 119, "symmetry": "B2", "allowed_in": "Raman and infrared", "gruneisen_parameter": 0.4, "slope_cm-1_per_GPa": 1.0, "kinetic_energy_and_motion": "Ca 65%, Cd 24%"}, {"frequency_cm-1": 128, "symmetry": "A1", "allowed_in": "Raman and infrared", "gruneisen_parameter": 0.6, "slope_cm-1_per_GPa": 1.7, "kinetic_energy_and_motion": "As 51%, Ca 37%"}, {"frequency_cm-1": 136, "symmetry": "B1", "allowed_in": "Raman and infrared", "gruneisen_parameter": 1.8, "slope_cm-1_per_GPa": 5.4, "kinetic_energy_and_motion": "Ca 72%, Cd 24%"}, {"frequency_cm-1": 146, "symmetry": "A2", "allowed_in": "Raman", "gruneisen_parameter": 2.0, "slope_cm-1_per_GPa": 6.5, "kinetic_energy_and_motion": "Ca 63%, As 28%"}, {"frequency_cm-1": 147, "symmetry": "A1", "allowed_in": "Raman and infrared", "gruneisen_parameter": 0.7, "slope_cm-1_per_GPa": 2.1, "kinetic_energy_and_motion": "As 48%, Cd 32%, Ca 19%; stretches Cd–As"}, {"frequency_cm-1": 150, "symmetry": "B2", "allowed_in": "Raman and infrared", "gruneisen_parameter": 1.1, "slope_cm-1_per_GPa": 3.8, "kinetic_energy_and_motion": "As 67%, Ca 26%"}, {"frequency_cm-1": 164, "symmetry": "A1", "allowed_in": "Raman and infrared", "gruneisen_parameter": 0.8, "slope_cm-1_per_GPa": 2.9, "kinetic_energy_and_motion": "As 59%, Ca 39%"}, {"frequency_cm-1": 166, "symmetry": "B2", "allowed_in": "Raman and infrared", "gruneisen_parameter": 0.4, "slope_cm-1_per_GPa": 1.6, "kinetic_energy_and_motion": "As 48%, Cd 28%, Ca 24%"}, {"frequency_cm-1": 166, "symmetry": "A2", "allowed_in": "Raman", "gruneisen_parameter": 2.1, "slope_cm-1_per_GPa": 7.9, "kinetic_energy_and_motion": "Ca 94%"}, {"frequency_cm-1": 184, "symmetry": "B2", "allowed_in": "Raman and infrared", "gruneisen_parameter": 1.54, "slope_cm-1_per_GPa": 6.2, "kinetic_energy_and_motion": "As 80%; stretches Cd–As"}, {"frequency_cm-1": 185, "symmetry": "B2", "allowed_in": "Raman and infrared", "gruneisen_parameter": 1.08, "slope_cm-1_per_GPa": 4.4, "kinetic_energy_and_motion": "Ca 55%, As 45%"}, {"frequency_cm-1": 188, "symmetry": "A1", "allowed_in": "Raman and infrared", "gruneisen_parameter": 2.07, "slope_cm-1_per_GPa": 8.6, "kinetic_energy_and_motion": "Ca 85%, As 15%"}, {"frequency_cm-1": 190, "symmetry": "A1", "allowed_in": "Raman and infrared", "gruneisen_parameter": 1.94, "slope_cm-1_per_GPa": 8.2, "kinetic_energy_and_motion": "Ca 52%, As 44%; stretches Cd–As"}, {"frequency_cm-1": 193, "symmetry": "B1", "allowed_in": "Raman and infrared", "gruneisen_parameter": 2.28, "slope_cm-1_per_GPa": 9.7, "kinetic_energy_and_motion": "Ca 72%, As 27%"}, {"frequency_cm-1": 205, "symmetry": "A2", "allowed_in": "Raman", "gruneisen_parameter": 1.51, "slope_cm-1_per_GPa": 6.9, "kinetic_energy_and_motion": "As 63%, Cd 21%, Ca 16%; stretches Cd–As"}, {"frequency_cm-1": 206, "symmetry": "B1", "allowed_in": "Raman and infrared", "gruneisen_parameter": 1.51, "slope_cm-1_per_GPa": 6.9, "kinetic_energy_and_motion": "As 61%, Cd 20%, Ca 19%; stretches Cd–As"}, {"frequency_cm-1": 215, "symmetry": "A1", "allowed_in": "Raman and infrared", "gruneisen_parameter": 1.04, "slope_cm-1_per_GPa": 5.0, "kinetic_energy_and_motion": "Ca 55%, As 31%"}, {"frequency_cm-1": 217, "symmetry": "B2", "allowed_in": "Raman and infrared", "gruneisen_parameter": 1.25, "slope_cm-1_per_GPa": 6.0, "kinetic_energy_and_motion": "Ca 94%"}, {"frequency_cm-1": 249, "symmetry": "B2", "allowed_in": "Raman and infrared", "gruneisen_parameter": 1.58, "slope_cm-1_per_GPa": 8.7, "kinetic_energy_and_motion": "Ca 93%"}], "bulk_modulus_GPa": 45, "percent_change_of_axes_for_1_percent_of_volume": {"a": 0.16, "b": 0.2, "c": 0.64}}, "structure": {"cell": {"a": 4.298, "b": 16.37, "c": 7.125}, "sites": [["Ca", "4a", 0, 0.0327, 0], ["Ca", "4a", 0, 0.2001, 0.3433], ["Cd", "4a", 0, 0.4015, 0.1643], ["As", "4a", 0, 0.1807, 0.7708], ["As", "4a", 0, 0.4356, 0.7879]], "relaxed_in": "r²SCAN+rVV10", "starting_structure": "a measured one from the Crystallography Open Database"}, "ground_state": {"method": "r²SCAN+rVV10", "program": "dft", "energy_above_hull_meV_per_atom": 0, "magnetic_order": "none"}, "notes_on_the_results": {"notes": ["A separate calculation of its harmonic spectrum, by frozen waves, found no imaginary mode at its own wavevectors."]}, "run_times": {"this_property": ["r²SCAN+rVV10 relaxation in a fixed cell, 8 runs (10 atoms, 162 k-points): from 16 s to 27 s (both of those: 3 steps) on 16 vCPUs (AMD EPYC), summing to 2.8 min.", "r²SCAN+rVV10 finite-difference Γ-point phonons with their ground state, 3 runs (10 atoms, 120 k-points): 66 s to 3.3 min each on 16 vCPUs, summing to 5.9 min.", "Together these used 2.3 vCPU-hours."]}}